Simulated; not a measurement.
{"formula": "CrB4", "space_group": "Pnnm", "property": "shifts of the vibrations at Γ with pressure", "method": {"name": "harmonic modes at Γ, from force constants by perturbation theory in r²SCAN, in cells with 2% less and more volume, with the shape and atoms relaxed", "program": "The DFT code, with our own scripts for the modes and their slopes", "known_error": "In our only test on a metal, Sb, the slope was nearly twice the measured one, while in 14 insulators without moments, half of 62 measured slopes, all under 10 cm⁻¹ per GPa, were met within 0.4."}, "notes": ["A Grüneisen parameter is −d ln ν/d ln V, and a slope is that times the frequency over the bulk modulus, both at zero pressure and 0 K.", "In our tests, two codes' Grüneisen parameters differed by up to 0.15 for lines above 170 cm⁻¹, and mostly by up to 0.4 for those from 90 to 150, and none under 90 was compared.", "The k-points can move a metal's low modes far: in our tests a denser mesh raised one by half in one metal, and made a large imaginary one real in another."], "caution": "Some of these results are doubtful; see the notes after them.", "values": {"highest_mode_slope_cm-1_per_GPa": 3.9, "highest_mode_gruneisen_parameter": 1.14, "least_gruneisen_parameter_of_modes_from_50_cm-1": 0.47, "modes": [{"frequency_cm-1": 251, "symmetry": "Ag", "allowed_in": "Raman", "gruneisen_parameter": 4.52, "slope_cm-1_per_GPa": 4.1, "kinetic_energy_and_motion": "B 100%"}, {"frequency_cm-1": 339, "symmetry": "Au", "allowed_in": "neither Raman nor infrared", "gruneisen_parameter": 1.21, "slope_cm-1_per_GPa": 1.5, "kinetic_energy_and_motion": "Cr 100%"}, {"frequency_cm-1": 377, "symmetry": "B2u", "allowed_in": "infrared", "gruneisen_parameter": 1.04, "slope_cm-1_per_GPa": 1.4, "kinetic_energy_and_motion": "Cr 87%"}, {"frequency_cm-1": 377, "symmetry": "B3u", "allowed_in": "infrared", "gruneisen_parameter": 2.1, "slope_cm-1_per_GPa": 2.9, "kinetic_energy_and_motion": "Cr 56%, B 44%"}, {"frequency_cm-1": 386, "symmetry": "B1u", "allowed_in": "infrared", "gruneisen_parameter": 1.89, "slope_cm-1_per_GPa": 2.7, "kinetic_energy_and_motion": "B 55%, Cr 45%"}, {"frequency_cm-1": 434, "symmetry": "B3g", "allowed_in": "Raman", "gruneisen_parameter": 1.02, "slope_cm-1_per_GPa": 1.6, "kinetic_energy_and_motion": "B 100%"}, {"frequency_cm-1": 442, "symmetry": "B3u", "allowed_in": "infrared", "gruneisen_parameter": 1.31, "slope_cm-1_per_GPa": 2.1, "kinetic_energy_and_motion": "Cr 82%, B 18%"}, {"frequency_cm-1": 448, "symmetry": "B2g", "allowed_in": "Raman", "gruneisen_parameter": 0.89, "slope_cm-1_per_GPa": 1.4, "kinetic_energy_and_motion": "B 100%"}, {"frequency_cm-1": 467, "symmetry": "Au", "allowed_in": "neither Raman nor infrared", "gruneisen_parameter": 0.47, "slope_cm-1_per_GPa": 0.8, "kinetic_energy_and_motion": "B 100%"}, {"frequency_cm-1": 480, "symmetry": "B2u", "allowed_in": "infrared", "gruneisen_parameter": 0.89, "slope_cm-1_per_GPa": 1.6, "kinetic_energy_and_motion": "B 70%, Cr 30%"}, {"frequency_cm-1": 535, "symmetry": "B1g", "allowed_in": "Raman", "gruneisen_parameter": 1.87, "slope_cm-1_per_GPa": 3.6, "kinetic_energy_and_motion": "B 100%"}, {"frequency_cm-1": 582, "symmetry": "B2u", "allowed_in": "infrared", "gruneisen_parameter": 1.3, "slope_cm-1_per_GPa": 2.8, "kinetic_energy_and_motion": "B 81%, Cr 19%"}, {"frequency_cm-1": 587, "symmetry": "B3u", "allowed_in": "infrared", "gruneisen_parameter": 1.92, "slope_cm-1_per_GPa": 4.1, "kinetic_energy_and_motion": "B 97%; stretches B–B"}, {"frequency_cm-1": 598, "symmetry": "Ag", "allowed_in": "Raman", "gruneisen_parameter": 1.29, "slope_cm-1_per_GPa": 2.8, "kinetic_energy_and_motion": "B 100%"}, {"frequency_cm-1": 626, "symmetry": "B2g", "allowed_in": "Raman", "gruneisen_parameter": 1.51, "slope_cm-1_per_GPa": 3.4, "kinetic_energy_and_motion": "B 100%; stretches B–B"}, {"frequency_cm-1": 629, "symmetry": "Au", "allowed_in": "neither Raman nor infrared", "gruneisen_parameter": 1.51, "slope_cm-1_per_GPa": 3.5, "kinetic_energy_and_motion": "B 100%; stretches B–B"}, {"frequency_cm-1": 648, "symmetry": "B1u", "allowed_in": "infrared", "gruneisen_parameter": 1.24, "slope_cm-1_per_GPa": 2.9, "kinetic_energy_and_motion": "B 100%; stretches B–B"}, {"frequency_cm-1": 689, "symmetry": "B2u", "allowed_in": "infrared", "gruneisen_parameter": 1.74, "slope_cm-1_per_GPa": 4.4, "kinetic_energy_and_motion": "B 90%; stretches B–B"}, {"frequency_cm-1": 704, "symmetry": "Ag", "allowed_in": "Raman", "gruneisen_parameter": 1.62, "slope_cm-1_per_GPa": 4.2, "kinetic_energy_and_motion": "B 100%; stretches B–B"}, {"frequency_cm-1": 707, "symmetry": "B3g", "allowed_in": "Raman", "gruneisen_parameter": 1.25, "slope_cm-1_per_GPa": 3.2, "kinetic_energy_and_motion": "B 100%; stretches B–B"}, {"frequency_cm-1": 724, "symmetry": "B1g", "allowed_in": "Raman", "gruneisen_parameter": 0.9, "slope_cm-1_per_GPa": 2.4, "kinetic_energy_and_motion": "B 100%"}, {"frequency_cm-1": 745, "symmetry": "B3u", "allowed_in": "infrared", "gruneisen_parameter": 0.99, "slope_cm-1_per_GPa": 2.7, "kinetic_energy_and_motion": "B 96%"}, {"frequency_cm-1": 766, "symmetry": "B1g", "allowed_in": "Raman", "gruneisen_parameter": 1.32, "slope_cm-1_per_GPa": 3.7, "kinetic_energy_and_motion": "B 100%; stretches B–B"}, {"frequency_cm-1": 853, "symmetry": "B3u", "allowed_in": "infrared", "gruneisen_parameter": 1.11, "slope_cm-1_per_GPa": 3.4, "kinetic_energy_and_motion": "B 99%; stretches B–B"}, {"frequency_cm-1": 899, "symmetry": "B2u", "allowed_in": "infrared", "gruneisen_parameter": 1.14, "slope_cm-1_per_GPa": 3.7, "kinetic_energy_and_motion": "B 100%; stretches B–B"}, {"frequency_cm-1": 935, "symmetry": "B1g", "allowed_in": "Raman", "gruneisen_parameter": 1.09, "slope_cm-1_per_GPa": 3.7, "kinetic_energy_and_motion": "B 100%; stretches B–B"}, {"frequency_cm-1": 951, "symmetry": "Ag", "allowed_in": "Raman", "gruneisen_parameter": 1.14, "slope_cm-1_per_GPa": 3.9, "kinetic_energy_and_motion": "B 100%; stretches B–B"}], "bulk_modulus_GPa": 275, "percent_change_of_axes_for_1_percent_of_volume": {"a": 0.37, "b": 0.22, "c": 0.41}}, "measured": ["Measured: bulk modulus 232 GPa.", "Measured: bulk modulus 230 GPa (powder, high-pressure X-ray diffraction)."], "structure": {"cell": {"a": 4.705, "b": 5.445, "c": 2.846}, "sites": [["Cr", "2a", 0, 0, 0], ["B", "4g", 0.1632, 0.3684, 0], ["B", "4g", 0.2257, 0.6804, 0]], "relaxed_in": "r²SCAN", "starting_structure": "a calculated one from the Materials Project"}, "ground_state": {"method": "r²SCAN", "program": "dft", "energy_above_hull_meV_per_atom": 0, "magnetic_order": "none"}, "notes_on_the_results": {"notes": ["If it's really a metal, free electrons largely hide the infrared lines.", "A separate calculation of its harmonic spectrum, by frozen waves, found no imaginary mode at its own wavevectors."]}, "run_times": {"this_property": ["r²SCAN relaxation in a fixed cell, 6 runs (10 atoms, 1,232 k-points): from 6 s (2 steps) to 12 s (4 steps) on 16 vCPUs (AMD EPYC), summing to 53 s.", "r²SCAN DFPT Γ-point phonons with their ground state, 3 runs (10 atoms, 1,232 k-points): 2.7 to 5.7 min each on 16 vCPUs (AMD EPYC), summing to 13 min.", "Together these used 3.6 vCPU-hours."]}}